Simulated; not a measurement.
{"formula": "BaZn(BO3)F", "space_group": "P-6", "property": "core-level binding energy in X-ray photoemission", "of": {"line": "O 1s"}, "method": {"name": "HSE06 without the valence electrons' spin–orbit coupling, with a core electron taken out of one atom in a supercell of 42 atoms, and the valence electrons relaxed (ΔSCF)", "program": "dft", "known_error": "In our tests without moments, this calculation in HSE06 missed 25 measured lines of B to Ti by 0.45 eV on average, mostly on the low side."}, "notes": ["The hole leaves the supercell charged. The DFT code adds 0.85 eV for its periodic images, with the electrons' permittivity of 2.8 to 3.0 that it gives in r²SCAN.", "Counted from the valence band's top, an energy tells as much of that top as of the atom's charge, and a spectrum that is counted from the Fermi level would lie higher.", "The energies are the calculation's own, with no measured line to set their scale. In the supercell, the DFT code's search for a lower state of the electrons was off. Satellites, vibrations and surfaces are left out.", "The remaining notes are on the crystal's structure and ground state.", "The gap in r²SCAN is typically 20 to 30% too narrow, by our tests."], "structure": {"cell": {"a": 5.062, "c": 4.294}, "sites": [["Ba", "1a", 0, 0, 0], ["Zn", "1d", "1/3", "2/3", 0.5], ["B", "1f", "2/3", "1/3", 0.5], ["O", "3k", 0.3837, 0.074, 0.5], ["F", "1c", "1/3", "2/3", 0]], "relaxed_in": "r²SCAN", "starting_structure": "a measured one from the Crystallography Open Database"}, "values": {"binding_energy_from_the_valence_band_top_eV": 527.41, "counted_from": "the valence band's top"}, "ground_state": {"method": "r²SCAN", "program": "dft", "energy_above_hull_meV_per_atom": 8, "magnetic_order": "none"}, "notes_on_the_results": {"notes": ["The same calculation in plain r²SCAN gives 528.98 eV. Part of that difference is the core's own, and alike in all of the element's crystals."]}, "run_times": {"this_property": ["HSE06 single point (7 atoms, 48 k-points): 8 s on 16 vCPUs (AMD EPYC).", "r²SCAN DFPT permittivity and Born charges with their ground state (7 atoms, 150 k-points, further k-points of its own for the field's response): 13 s on 4 vCPUs (AMD EPYC).", "pydefect, image-charge correction: 2 s on 4 vCPUs (Intel Xeon).", "HSE06 ΔSCF core-level binding energy from a ground state and a spin-polarised core-hole run (42 atoms, 2×2×2 k-mesh): 15 min on 16 vCPUs (AMD EPYC).", "r²SCAN single point (7 atoms, 48 k-points): 5 s on 4 vCPUs (AMD EPYC).", "r²SCAN ΔSCF core-level binding energy from a ground state and a spin-polarised core-hole run (42 atoms, 2×2×2 k-mesh): 35 s on 16 vCPUs (AMD EPYC).", "Together these used 4.1 vCPU-hours."]}}